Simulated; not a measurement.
{"formula": "Rb2AgIrCl6", "space_group": "Fm-3m", "property": "relaxed structure and formation energy", "method": {"name": "r²SCAN+rVV10", "program": "dft"}, "notes": ["The values with spin–orbit coupling rest on a further run, with no atom moved. All the others leave it out.", "The hull is built from a list of measured and predicted phases of these elements, in the same method. Most of those were relaxed by a learned potential and then loosely by DFT, which in a few left the potential's cell as it was.", "In our tests the cohesive energies of 22 transition metals missed by 0.4 eV per atom on average, and a compound carries its elements' errors in proportion.", "The formation energy is relative to bcc Rb, fcc Ag, fcc Ir and Cl₂ molecules.", "Our list of phases has no other structure of this formula, so none was compared.", "r²SCAN+rVV10 puts Cu's and Ag's filled d levels too high, so such a compound's gap is typically 1 to 2 eV too narrow, and can close.", "With spin–orbit coupling a gap in r²SCAN+rVV10 is usually too narrow, so it needn't be nearer the real one than the gap without."], "caution": "Some of these results are doubtful; see the notes after them.", "structure": {"cell": {"a": 9.998}, "sites": [["Rb", "8c", 0.25, 0.25, 0.25], ["Ag", "4a", 0, 0, 0], ["Ir", "4b", 0.5, 0.5, 0.5], ["Cl", "24e", 0.2639, 0, 0]], "relaxed_in": "r²SCAN+rVV10", "before_relaxation": {"source": "a calculated one from the Alexandria database", "space_group": "Fm-3m", "cell": {"a": 10.199}, "sites": [["Rb", "8c", 0.25, 0.25, 0.25], ["Ag", "4a", 0, 0, 0], ["Ir", "4b", 0.5, 0.5, 0.5], ["Cl", "24e", 0.2661, 0, 0]]}}, "values": {"formation_energy_eV_per_atom": -1.394, "energy_above_hull_meV_per_atom": 0, "cohesive_energy_eV_per_atom": 3.42, "band_gap_eV": 1.08, "gap_is_direct": true, "least_direct_gap_eV": 1.08, "density_g_per_cm3": 4.54, "volume_Å3_per_atom": 24.98, "magnetic_order": "none", "formation_energy_with_spin_orbit_eV_per_atom": -1.4, "band_gap_with_spin_orbit_eV": 0.91, "least_direct_gap_with_spin_orbit_eV": 0.91, "dimensions_of_bonding": 3, "is_polar": false, "nearest_neighbours_Å": {"Ir–Cl": 2.36, "Ag–Cl": 2.64, "Rb–Cl": 3.54}, "neighbours": {"Rb": "12 Cl at 3.54 Å [RbCl₁₂ cuboctahedron]", "Ag": "6 Cl at 2.64 Å [AgCl₆ octahedron]", "Ir": "6 Cl at 2.36 Å [IrCl₆ octahedron]", "Cl": "1 Ir at 2.36 Å, 1 Ag at 2.64 Å (Ir–Cl–Ag 180°) and 4 Rb at 3.54 Å"}, "lowest_mixture_of_other_formulas": [{"formula": "Rb2IrCl6", "space_group": "Fm-3m", "share_of_atoms": 0.45, "formation_energy_eV_per_atom": -1.516, "structure_is_by_analogy": true}, {"formula": "Rb3IrCl6", "space_group": "P2_1/c", "share_of_atoms": 0.333, "formation_energy_eV_per_atom": -1.73, "structure_is_by_analogy": true}, {"formula": "AgCl", "space_group": "Fm-3m", "share_of_atoms": 0.2, "formation_energy_eV_per_atom": -0.673, "structure_is_from": "the Materials Project"}, {"formula": "Ir", "share_of_atoms": 0.017}], "energy_above_that_mixture_meV_per_atom": 0}, "notes_on_the_results": {"notes": ["A learned potential took the relaxation's first steps, and DFT finished it. Its relaxation looked for no distortion of lower symmetry, except any that an order of spins or orbitals brings. A separate calculation of its harmonic phonons, in the same method, gave an imaginary mode. That may mean that the crystal would distort at 0 K. These values are for the structure as given.", "Through its 6 Cl, Ag shares corners with 6 Ir. Through its 6 Cl, Ir shares corners with 6 Ag. That count leaves out Rb.", "No moments survive from a start with parallel spins.", "The band gap is direct, at X."], "on_the_method": {"known_error": "On compounds with a large volume per atom in our tests, it missed measured formation enthalpies by 0.06 eV per atom and volumes by 1.7% on average. Its competing phases and elements may have used any of our builds. Put on one zero, their energies agreed within 0.13 meV per atom in nine of ten, but about one magnetic run in fifty ended in another state."}}, "run_times": {"relaxation_and_ground_state": ["The learned potential PET-MAD, first guess at the structure, which DFT may not use (10 atoms): 11 s on 4 vCPUs (AMD EPYC).", "r²SCAN+rVV10 single point, 3 runs (10 atoms): from 6 s (3×3×3 k-mesh) to 9 s (4×4×4 k-mesh, spin-polarised) on 4 vCPUs, summing to 22 s.", "r²SCAN+rVV10 relaxation (10 atoms, 4×4×4 k-mesh, 5 steps): 9 s on 4 vCPUs (AMD EPYC).", "r²SCAN+rVV10 single point with band energies, 2 runs (10 atoms, 4×4×4 k-mesh): 6 s (bands at 3 k-points) and 8 s (bands at 20 k-points) on 4 vCPUs (AMD EPYC).", "r²SCAN+rVV10+SOC single point with band energies, 2 runs (10 atoms, 3×3×3 k-mesh): 5 s (with a search for the band edges over many further k-points) and 7 s (bands at 7 k-points) on 16 vCPUs (AMD EPYC).", "Together these used 6.9 vCPU-minutes."]}}